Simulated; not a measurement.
{"formula": "Y(CH3ON)2(HCO2)3", "space_group": "C2", "property": "elastic stiffness", "method": {"name": "r²SCAN, from the stresses under strains of about 1% with the atoms relaxed, at 0 K", "program": "dft", "known_error": "In our tests of r²SCAN on semiconductors and insulators without moments, the bulk modulus was typically 6% from the measured one (167 crystals), and the shear modulus 4%, mostly too high (57)."}, "notes": ["The constants are the independent ones, in Voigt's notation, with x along a and y in the plane of a and b.", "The first three moduli are a polycrystal's, as Hill's means of Reuss's and Voigt's bounds, and they give the sound speeds and the Debye temperature. The hydrostatic bulk modulus is a single crystal's, in the limit of zero pressure. The minimum conductivity is Cahill's estimate of what vibrations alone would carry in the same solid fully disordered, at high temperature, and isn't the crystal's.", "Cahill's estimate counts every atom, as if the stiff vibrations within a molecule carried heat like the rest, so it may be far too high.", "An elastically stable crystal can still have unstable vibrations.", "The remaining notes are on the crystal's structure and ground state.", "Another structure of this formula may hold other molecules, as an isomer does, and then isn't a form of the same compound.", "The gap in r²SCAN is typically 20 to 30% too narrow, by our tests."], "caution": "The crystal's structure or ground state is in some doubt; see the notes after the results.", "values": {"bulk_modulus_GPa": 38.3, "shear_modulus_GPa": 15.5, "young_modulus_GPa": 41.0, "poisson_ratio": 0.32, "elastically_stable": true, "elastic_constants_GPa": {"C11": 79.0, "C12": 31.3, "C13": 27.9, "C22": 43.5, "C23": 25.7, "C33": 66.0, "C44": 13.1, "C55": 11.3, "C66": 23.0, "C15": 1.0, "C25": -0.8, "C35": -2.1, "C46": 0.6}, "density_g_per_cm3": 2.11, "hydrostatic_bulk_modulus_GPa": 36.8, "bulk_modulus_bounds_GPa": [36.8, 39.8], "shear_modulus_bounds_GPa": [14.6, 16.4], "universal_anisotropy_index": 0.69, "bulk_over_shear_modulus": 2.47, "young_moduli_along_x_y_z_GPa": [54.4, 27.3, 48.9], "linear_compressibilities_along_x_y_z_per_TPa": [3.66, 16.0, 7.44], "longitudinal_sound_speed_km_per_s": 5.28, "transverse_sound_speed_km_per_s": 2.71, "mean_sound_speed_km_per_s": 3.03, "debye_temperature_K": 421, "minimum_lattice_thermal_conductivity_W_per_m_K": 1.3}, "structure": {"cell": {"a": 11.301, "b": 7.071, "c": 6.531, "beta": 108.93}, "sites": [["N", "4c", 0.1508, 0, 0.9696], ["H", "2a", 0, 0.6018, 0], ["H", "4c", 0.0125, 0.9773, 0.6817], ["H", "4c", 0.1246, 0.1366, 0.9737], ["H", "4c", 0.1884, 0.1495, 0.3896], ["H", "4c", 0.2189, 0.9413, 0.0968], ["Y", "2b", 0, 0.5179, 0.5], ["C", "2a", 0, 0.4473, 0], ["C", "4c", 0.089, 0.9001, 0.799], ["C", "4c", 0.2394, 0.2207, 0.5432], ["O", "4c", 0.0037, 0.3637, 0.8316], ["O", "4c", 0.1123, 0.7326, 0.7672], ["O", "4c", 0.147, 0.6871, 0.3706], ["O", "4c", 0.1767, 0.3313, 0.6202]], "relaxed_in": "r²SCAN", "starting_structure": "a measured one from the Crystallography Open Database"}, "ground_state": {"method": "r²SCAN", "program": "dft", "energy_above_hull_meV_per_atom": 121, "magnetic_order": "none"}, "notes_on_the_results": {"notes": ["The remaining notes are on the crystal's structure and ground state.", "Another structure of this formula, a measured one (COD 1562659) in space group C222_1, lies 6 meV per atom below the crystal."]}, "run_times": {"this_property": ["r²SCAN relaxation in a fixed cell for the elastic constants, 9 runs (25 atoms, 72 k-points): from 19 s (7 steps) to 38 s (8 steps) on 16 vCPUs (AMD EPYC), summing to 4.2 min."]}}